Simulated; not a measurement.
{"property": "core-level binding energies and their shifts (XPS)", "surface": "bare β-Si₃N₄(10-10)", "species": "RuCp2 (bis(cyclopentadienyl)ruthenium), adsorbed whole. Its Ru is bonded to 1 Si of the surface.", "structure_from": "r²SCAN+rVV10 in our DFT code relaxed it, after a search with a learned potential. It's the lowest structure found in which the adsorbate stays whole, and its reactions, which may lead lower, weren't searched for. In that functional it lies at -1.94 eV from the clean slab and the free adsorbate.", "slab": "The slab was cut from the bulk crystal, with six planes of Si. Its lowest layers are held at the bulk's places, and their cut bonds are capped with H. Its top was annealed with the learned potential PET-MAD-S 1.6, and r²SCAN+rVV10 then chose among several forms. Here its cell has 36 Si, 48 N, 22 H, Ru and 10 C in all, on 1.32 nm², which makes 0.76 of the added species per nm². This is the cleaved face, on which half of the threefold Si atoms have sunk towards a fourth N. It has states in the gap.", "definition": "A binding energy is the energy that takes one electron out of that atom's core shell, with the other electrons relaxed and the nuclei held, as in the main line of an X-ray photoelectron spectrum (XPS). It counts from the clean face's vacuum level, with the substrate's own lines held where they are on the clean face, as spectra are aligned in practice. A measured spectrum counts from the sample's Fermi level, and so lies several eV lower, so it's the distances between the lines here, the substrate's included, that compare with one. A shift is this line less the other, so that a positive one is a higher binding energy. Its initial-state part is the change in the depth of the shell's Kohn–Sham level without a hole, and its final-state part is the rest, which is negative where the hole is better screened. Satellites, multiplets and vibrations are left out.", "method": "Plane-wave PAW DFT in VASP 6.6.1, in r²SCAN, HSE06 and PBEsol, all on that one structure, with a cutoff of 450 eV, real-space projectors, Gaussian smearing of 0.05 eV, the Γ point, and the Coulomb kernel cut off across the vacuum. The PAW files are Si_GW, N_GW, H, Ru and C. Each energy is the difference of two self-consistent total energies, with and without the hole (ΔSCF). The hole is spherical and has no spin, and the rest of the core is frozen. The runs have no spin. The electron leaves the slab. Our own classical correction turns the thin slab, with a hole in every cell, into a thick solid with one hole. It treats the hole as a charge in a layered dielectric (after Komsa and Pasquarello, Phys. Rev. Lett. 110, 095505, 2013), whose permittivity is the slab's own answer to a field in r²SCAN. With a hole the bands' fillings are held, with few or no empty bands, so VASP's warnings of too few bands and of their order are expected. The energy is minimised until a step gains under 3 meV, or for at most 16 steps (twice, if those still gain over 30), in PBEsol from the ground state's orbitals, and then in each other functional from the last one's. That aims at the state which grows out of the ground state, though where the hole pulls an empty level down, electrons can drift into it. Charges are Bader's, from critic2, and count the hole's own. They're only a rough guide to a shift, since a hole makes its atom's basin swell, and the border between two atoms of one element moves easily. So a species' gain of Bader electrons overstates what the hole draws from the slab, most of all where its atom is bonded to the surface. A bond here is a distance within about 0.4 Å of the sum of two covalent radii.", "scale": "The calculation gives only differences, so each functional is made to match one measured line of each element, which no shift depends on: Ru 3d5/2 at 280 eV from the Fermi level in ruthenium (as given by the X-Ray Data Booklet), with HSE06 made to match r²SCAN on RuCp2 gas instead; C 1s at 290.84 eV in CH4 gas (as given by Wang and Chong, 2025); Si 2p3/2 at 107.1 eV in SiH4 gas (our estimate from the 107.3 eV that Ozaki et al., 2016 give for Si 2p, which we take for the doublet's centre); N 1s at 405.52 eV in NH3 gas (as given by Jana and Herbert, 2023). ", "known_errors": "Our lab check was on OH, water and small molecules on oxides, half of them on TiO₂. r²SCAN missed 14 measured shifts between two lines of one element in one sample by 0.30 eV on average, or 11% of their mean size (HSE06 by 0.31 eV and PBEsol by 0.29 eV), and by 1.1 at most, and had the right sign in 14 of the 14 of 0.2 eV or more. It missed 4 distances between lines of unlike elements by 0.34 eV on average, or 0.16% (HSE06 by 0.26 eV and PBEsol by 0.53 eV), and by 0.5 at most. That met our own marks. It had no case like this one, with such a species on this sort of substrate, so these values' errors may be larger. A transition metal's own line in a compound is less sure: r²SCAN missed 6 measured shifts of Ti, Cr, Fe and Co between gases by 0.45 eV on average, or 18% (HSE06 by 0.30 eV). The scale of Ru is set in a metallic crystal, and carries over to other materials less well. On such scales r²SCAN's binding energies of gases were off from measurements by -0.1 to +0.1 eV for Sn, -1.2 to -0.3 eV for Ti, -1.1 to -0.3 eV for Cr, +0.3 to +0.4 eV for Fe and +0.2 to +0.9 eV for Co (at most 0.3%), and no other element was tested. A distance between such a line and another element's has that error too, and shifts between like compounds should be surer. On the molecules by which we chose the PAW files, r²SCAN's shifts differed on average from those of all-electron PySCF, whose whole core relaxes, by 0.34 eV for Ru (5%; 3 molecules; 0.07 eV in the final-state part alone), 0.05 eV for C (1%; 10 molecules; 0.03 eV in the final-state part alone), 0.18 eV for Si (7%; 6 molecules; 0.11 eV in the final-state part alone) and 0.04 eV for N (1%; 8 molecules; 0.02 eV in the final-state part alone). In tests on a few insulators and semiconductors, a line moved by 0.03 eV on average and 0.16 at most with the holes twice as far apart, at the same coverage (21 holes, in PBEsol); by 0.03 eV on average and 0.10 at most with a thicker slab (9 holes, in PBEsol); by 0.01 eV on average and 0.08 at most with a finer k-mesh (15 holes, in PBEsol); by 0.03 eV on average and 0.13 at most with a cutoff of 600 eV and exact projectors (9 holes, in r²SCAN). Between our thin slabs of one compound, the distance of the substrate's own lines from each other varies by up to about 0.4 eV (0.7 in SrTiO₃). No shift of a surface species from a free molecule was checked against measurements, and such a one also has the error of the face's vacuum level. The lines are for this coverage, and include the field of the species in the other cells. In three PBEsol tests outside metals, a quarter of the coverage moved a line by 0.14 to 0.37 eV, or 14 to 27% of the species' change to the vacuum level. A line also depends on its structure: bonds 0.02 Å shorter moved one molecule's Hf 4f by 0.22 eV.", "substrate": {"about": "Its own lines are of a hole on one atom near the clean slab's middle, which is only 2 Å under its outermost atoms, moved by their initial-state shifts to the mean of that element's atoms there.", "binding_energy_eV": {"Si 2p3/2": {"r²SCAN": 107.39, "HSE06": 107.44, "PBEsol": 107.27}, "N 1s": {"r²SCAN": 403.51, "HSE06": 403.59, "PBEsol": 403.66}}, "standard_deviation_of_those_atoms'_levels_in_r²SCAN_eV": {"Si": 0.34, "N": 0.62}, "electronic_permittivity_in_the_slab's_middle_in_r²SCAN": 4.0, "change_of_the_vacuum_level_from_the_clean_face's_in_r²SCAN_eV": -2.34}, "lines": [{"line": "Ru 3d5/2", "atom": "Ru1", "which_is": "Ru in RuCp2, bonded to 10 C, and to Si of the surface", "atoms_like_it_with_itself": 1, "bond_lengths_ang": {"C": "2.17 to 2.27", "surface Si": [2.62]}, "height_over_the_clean_face's_outermost_heavy_atom_ang": 3.1, "doubt": "Its energy was slow to settle, probably as electrons drifted into a level that the hole pulls down. So every functional's value may include some or all of that transfer, and a measured line may be split, or lie higher. ", "binding_energy_eV": {"r²SCAN": 287.93, "HSE06": 287.99, "PBEsol": 287.75}, "shifts": [{"from": "free RuCp2's Ru bonded to 10 C", "eV": {"r²SCAN": 2.16, "HSE06": 2.22, "PBEsol": 2.04}, "initial-state_part_in_r²SCAN_eV": 3.56, "final-state_part_in_r²SCAN_eV": -1.4}], "in_r²SCAN": {"bader_charge_without_and_with_the_hole_e": [0.48, 0.21], "species'_gain_of_bader_electrons_with_the_hole": 0.35, "correction_for_the_hole's_images_already_included_eV": 2.4}}, {"line": "C 1s", "atom": "C2", "which_is": "C in RuCp2, bonded to H, 2 C and Ru", "atoms_like_it_with_itself": 10, "bond_lengths_ang": {"H": [1.08], "C": [1.42, 1.42], "Ru": [2.22]}, "height_over_the_clean_face's_outermost_heavy_atom_ang": 3.3, "binding_energy_eV": {"r²SCAN": 291.54, "HSE06": 291.63, "PBEsol": 291.6}, "shifts": [{"from": "free RuCp2's C bonded to H, 2 C and Ru", "eV": {"r²SCAN": 1.45, "HSE06": 1.46, "PBEsol": 1.38}, "initial-state_part_in_r²SCAN_eV": 2.5, "final-state_part_in_r²SCAN_eV": -1.05}], "in_r²SCAN": {"bader_charge_without_and_with_the_hole_e": [-0.16, -1.24], "species'_gain_of_bader_electrons_with_the_hole": 0.21, "range_of_the_like_atoms'_initial-state_shifts_from_this_one_eV": [-0.15, 0.45], "correction_for_the_hole's_images_already_included_eV": 2.47}}, {"line": "Si 2p3/2", "atom": "Si3", "which_is": "surface Si bonded to 3 N, and to Ru of the species", "atoms_like_it_with_itself": 1, "bond_lengths_ang": {"N": [1.71, 1.73, 1.73], "species Ru": [2.62]}, "height_over_the_clean_face's_outermost_heavy_atom_ang": 0.5, "binding_energy_eV": {"r²SCAN": 107.43, "HSE06": 107.55, "PBEsol": 107.4}, "shifts": [{"from": "the substrate's own line", "eV": {"r²SCAN": 0.04, "HSE06": 0.12, "PBEsol": 0.13}, "initial-state_part_in_r²SCAN_eV": 0.46, "final-state_part_in_r²SCAN_eV": -0.42}], "in_r²SCAN": {"bader_charge_without_and_with_the_hole_e": [2.59, 2.31], "correction_for_the_hole's_images_already_included_eV": 2.21}}], "agreement_of_the_functionals": {"shifts_whose_sign_they_agree_on": 2, "shifts_whose_sign_they_disagree_on": 0, "other_shifts_within_0.1_eV_of_zero_in_one_or_more": 1, "their_mean_span": "0.12 eV, or 10% of the shifts' mean size"}, "clean_face's_top_atoms'_binding_energies_in_r²SCAN_eV": ["Si bonded to 3 N, 0.1 Å deep: 108.28", "Si bonded to 4 N, 0.7 Å deep: 106.92", "Si bonded to 4 N, 0.6 Å deep: 108.38"], "structure": {"about": "In Å, with z along the outward normal. The atoms with lines are numbered, and the rest of the species and the slab's nearest atoms follow.", "cell_ang": [[11.558, 0.0, 0.0], [-1.572, 11.451, 0.0], [0.0, 0.0, 23.0]], "atoms": ["Ru1 0.00 0.00 0.00", "C2 1.99 0.97 0.20", "Si3 0.03 0.08 -2.62", "C 1.26 1.05 1.42", "C 0.08 1.83 1.19", "C 0.08 2.23 -0.17", "C 1.27 1.70 -0.77", "H 2.93 0.47 0.02", "H 1.54 0.58 2.35", "H -0.68 2.05 1.92", "H -0.65 2.85 -0.67", "H 1.67 1.98 -1.74", "C -0.78 -1.28 1.58", "C 0.17 -2.03 0.82", "C -0.34 -2.15 -0.50", "C -1.62 -1.49 -0.55", "C -1.88 -0.95 0.73", "H -0.67 -1.00 2.61", "H 1.11 -2.43 1.17", "H 0.11 -2.74 -1.29", "H -2.31 -1.53 -1.38", "H -2.76 -0.39 1.01", "N -0.97 -1.04 -3.44", "N -0.48 1.65 -3.15", "N 1.65 -0.20 -3.14", "N -3.63 -1.89 -3.11", "N 1.33 3.78 -3.12", "N 3.50 1.89 -3.11", "Si -2.66 -0.80 -3.84", "N 1.24 -2.92 -3.60", "N -1.44 -3.81 -3.11", "Si -0.51 -2.68 -3.84", "Si 0.53 2.76 -4.10", "Si 2.61 0.94 -4.09", "Si 2.33 -1.64 -3.65", "Si -2.00 2.14 -3.66", "N -2.70 3.60 -3.13", "N 1.46 1.71 -5.15", "N -3.13 0.90 -3.60", "Si 1.65 -4.63 -3.83", "N 0.72 -5.73 -3.09"]}, "run_times": ["the ground state of a slab in VASP, in PBEsol and then r²SCAN and then HSE06, with its answer to a field (117 atoms): 797 s on 16 vCPUs (AMD EPYC).", "a core hole of a slab in VASP, in PBEsol and then r²SCAN and then HSE06, 3 runs (117 atoms): 459 to 562 s each on 16 vCPUs (AMD EPYC, Intel Xeon)."]}